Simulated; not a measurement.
{"formula": "C16H14Cl2Cu2N2O2", "space_group": "P2_1/c", "property": "relaxed structure and formation energy", "method": {"name": "r²SCAN+rVV10", "program": "dft", "known_error": "On molecular and organic crystals with hydrogen in our tests, none with a Hubbard U, it put 14 formation energies 0.1 eV per atom below their measured enthalpies, and made volumes 5% too small, on average. Its competing phases and elements may have used any of our builds. Put on one zero, their energies agreed within 0.13 meV per atom in nine of ten, but about one magnetic run in fifty ended in another state."}, "notes": ["The hull is built from a list of measured and predicted phases of these elements, in the same method. Most of those were relaxed by a learned potential and then loosely by DFT, which in a few left the potential's cell as it was.", "In our tests the cohesive energies of 22 transition metals missed by 0.4 eV per atom on average, and a compound carries its elements' errors in proportion.", "The formation energy leaves out zero-point energy, which matters with so much hydrogen.", "An organic compound can lie far above the hull and still keep, since its bonds change only over high barriers.", "The groups are judged by their atoms' distances, and leave out bonds to metals.", "A label such as H1 counts that element's sites, in the structure's order.", "The formation energy is relative to N₂ molecules, H₂ molecules, fcc Cu, graphite, O₂ molecules and Cl₂ molecules.", "Our list of phases has no other structure of this formula, so none was compared.", "r²SCAN binds monovalent Cu in halides too weakly against divalent Cu and the metal, by 0.3 to 0.5 eV for each Cu atom in our tests against measurement. So it makes the real CuCl, CuBr and CuI unstable, and halides with less Cu too stable.", "r²SCAN+rVV10 puts Cu's and Ag's filled d levels too high, so such a compound's gap is typically 0.6 to 1.1 eV too narrow, and can close."], "values": {"formation_energy_eV_per_atom": -0.16, "energy_above_hull_meV_per_atom": 248, "cohesive_energy_eV_per_atom": 4.96, "band_gap_eV": 1.61, "gap_is_direct": true, "least_direct_gap_eV": 1.61, "density_g_per_cm3": 1.95, "volume_Å3_per_atom": 10.39, "magnetic_order": "none", "covalent_groups_of_non_metals_per_formula_unit": {"C5H5N": 2, "C6H4O2": 1}, "dimensions_of_bonding": 2, "is_polar": false, "nearest_neighbours_Å": {"H–C": 1.08, "C–O": 1.23, "N–C": 1.34, "N–Cu": 1.96, "Cu–Cl": 2.31}, "neighbours": {"N": "2 C at 1.34 Å (119° apart) and 1 Cu at 1.96 Å", "H1, H2, H3, H4, H5, H6 and H7": "1 C at 1.08 to 1.09 Å", "Cu": "1 N at 1.96 Å, 2 C at 2.02 and 2.04 Å and 2 Cl at 2.31 and 2.43 Å", "C1, C2 and C3": "1 H at 1.08 Å and 2 C at 1.38 to 1.39 Å (C–C–C 119°)", "C4 and C5": "1 H at 1.08 Å, 1 N at 1.34 Å and 1 C at 1.38 to 1.39 Å (N–C–C 122°)", "C6": "1 O at 1.23 Å and 2 C at 1.47 Å", "C7 and C8": "1 H at 1.09 Å, 2 C at 1.39 to 1.47 Å (C–C–C 121 to 122°) and 1 Cu at 2.02 to 2.04 Å", "O": "1 C at 1.23 Å", "Cl": "2 Cu at 2.31 and 2.43 Å (113° apart)"}, "shortest_distances_of_other_pairs_Å": {"Cu–Cu": 3.94}, "lowest_mixture_of_other_formulas": [{"formula": "C", "share_of_atoms": 0.408}, {"formula": "NH4Cl", "space_group": "P-43m", "share_of_atoms": 0.316, "formation_energy_eV_per_atom": -0.706, "structure_is_from": "the Materials Project"}, {"formula": "H2O", "space_group": "R-3", "share_of_atoms": 0.158, "formation_energy_eV_per_atom": -1.067, "structure_is_from": "the Materials Project"}, {"formula": "CH4", "space_group": "I-43m", "share_of_atoms": 0.066, "formation_energy_eV_per_atom": -0.258, "structure_is_from": "the Materials Project"}, {"formula": "Cu", "share_of_atoms": 0.053}], "energy_above_that_mixture_meV_per_atom": 248}, "structure": {"cell": {"a": 10.234, "b": 6.032, "c": 13.545, "beta": 109.15}, "sites": [["N", "4e", 0.232, 0.052, 0.2221], ["H", "4e", 0.0046, 0.09, 0.5679], ["H", "4e", 0.057, 0.2582, 0.8481], ["H", "4e", 0.1529, 0.5897, 0.446], ["H", "4e", 0.1938, 0.7664, 0.7601], ["H", "4e", 0.2534, 0.128, 0.6754], ["H", "4e", 0.3652, 0.1611, 0.92], ["H", "4e", 0.389, 0.6975, 0.5723], ["Cu", "4e", 0.4274, 0.048, 0.3101], ["C", "4e", 0.0079, 0.6141, 0.6567], ["C", "4e", 0.0427, 0.2426, 0.6089], ["C", "4e", 0.045, 0.5785, 0.3979], ["C", "4e", 0.1468, 0.6203, 0.7162], ["C", "4e", 0.1806, 0.2379, 0.169], ["C", "4e", 0.3545, 0.0182, 0.4925], ["C", "4e", 0.4206, 0.1841, 0.4444], ["C", "4e", 0.4419, 0.6639, 0.0508], ["O", "4e", 0.2308, 0.0296, 0.4829], ["Cl", "4e", 0.4665, 0.6514, 0.3089]], "relaxed_in": "r²SCAN+rVV10", "before_relaxation": {"source": "a measured one from the Crystallography Open Database", "space_group": "P2_1/c", "cell": {"a": 10.474, "b": 6.166, "c": 13.777, "beta": 110.31}, "sites": [["N", "4e", 0.2306, 0.0515, 0.2192], ["H", "4e", 0.0096, 0.1118, 0.5741], ["H", "4e", 0.0497, 0.2277, 0.8484], ["H", "4e", 0.1385, 0.5943, 0.4378], ["H", "4e", 0.1812, 0.7442, 0.7499], ["H", "4e", 0.2376, 0.1466, 0.6727], ["H", "4e", 0.3751, 0.1848, 0.9177], ["H", "4e", 0.3859, 0.7362, 0.5648], ["Cu", "4e", 0.4282, 0.0398, 0.307], ["C", "4e", 0.0081, 0.6038, 0.6548], ["C", "4e", 0.042, 0.2452, 0.61], ["C", "4e", 0.0442, 0.5838, 0.3966], ["C", "4e", 0.1451, 0.6145, 0.7119], ["C", "4e", 0.1782, 0.2348, 0.1681], ["C", "4e", 0.3577, 0.0256, 0.4907], ["C", "4e", 0.4254, 0.1807, 0.4427], ["C", "4e", 0.4408, 0.6543, 0.0506], ["O", "4e", 0.2377, 0.0432, 0.4796], ["Cl", "4e", 0.4662, 0.6514, 0.3085]]}}, "measured": ["Measured at 293 K: a = 10.474 Å, b = 6.166 Å, c = 13.777 Å and β = 110.31° (Journal of the American Chemical Society, 2003; COD 4113436). The relaxed volume is 5.3% smaller. In the measured cell, the relaxed fractional coordinates put every atom but H within 0.13 Å of its measured place, and every H within 0.26 Å. A measured place of H is often rough, above all where it was found with X-rays, which hardly see H and put it too near the atom that it is bonded to."], "notes_on_the_results": {"notes": ["DFT reaches this structure both by itself and after a learned potential has taken the relaxation's first steps. No distortion of lower symmetry was looked for, except any that an order of spins or orbitals brings, so the crystal may be unstable against one.", "Its volume ends 5% smaller than in the measured structure from which it began. The calculation leaves out thermal and zero-point expansion.", "Through its 1 N and 2 Cl, Cu shares corners with 2 Cu (Cu–Cl–Cu 113°). That count leaves out C and O.", "The strongest bonds, judged by their lengths, form layers, and the shortest contact between those is H–H at 2.11 Å. Between atoms other than H it is C–O at 3.13 Å.", "No moments survive from a start with parallel spins.", "The band gap is direct, at a point near k = (0.5, 0.25, 0). The valence bands are as high at a point near k = (0.33, 0.28, 0), to within 0.01 eV. The conduction bands are as low at the zone-boundary point k = (0.5, 0, 0), to within 0.01 eV. Here k is in the reciprocal axes of the conventional cell."]}, "run_times": {"relaxation_and_ground_state": ["The learned potential PET-MAD, first guess at the structure, which DFT may not use (76 atoms): 4.0 min on 4 vCPUs (Intel Xeon).", "r²SCAN+rVV10 single point, 2 runs (76 atoms, 12 k-points, spin-polarised): 17 to 19 s each on 16 vCPUs (AMD EPYC).", "r²SCAN+rVV10 relaxation, 4 runs (76 atoms): from 20 s (12 k-points, 5 steps) to 35 s (12 k-points, 12 steps) on 16 vCPUs (AMD EPYC), summing to 1.8 min.", "r²SCAN+rVV10 single point with band energies, 2 runs (76 atoms, 12 k-points): 20 s (bands at 28 k-points) and 31 s (bands at 48 k-points) on 16 vCPUs (AMD EPYC).", "Together these used 67 vCPU-minutes."]}}